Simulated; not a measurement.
{"material": "SnS₂ on PtSSe", "family": "stacked monolayers of unlike semiconductors", "design": {"first": "PtSSe", "second": "SnS2"}, "what": "The band offsets of one monolayer on another. The barrier for an electron is the second sheet's conduction edge less the first's, and for a hole the first's valence edge less the second's. Where a sheet's two faces are of different elements, the one named last faces the other sheet. A polar sheet's free structure may be given either way up. No sheet's stability was tested. Structures are Cartesian, in Å.", "method": "Each free sheet is relaxed in r²SCAN+rVV10 within its structure type, after a rough relaxation in PBEsol. Its band edges against the vacuum are HSE06's, with r²SCAN's shift by spin–orbit coupling. A slightly strained common cell, relaxed in r²SCAN+rVV10, adds the dipole that joining makes. It stands for a twisted or incommensurate stack, on which the spacing and binding depend. The sheets' mixing of states and screening of each other are left out, as are excitons, and an alloy is one ordered cell. All is in VASP, without spin polarisation.", "check_against_measurements": {"summary": "No barrier for electrons was scored against a measurement in this family. Five between dichalcogenides of Mo, W or Pt were missed by 0.07 eV on average (Baranowski 2017, Li 2021, Catanzaro 2023, Zhao 2024, Zhang 2025). The one that was found for another sheet, from MoS₂ into BN, is converted from two measurements for holes that disagree (Xing 2020, Huberich 2026), and the calculation is 1.3 eV under their mean. The barrier for holes failed its check, mostly through doubtful measurements that it missed by up to 2.8 eV, as from WSe₂ into SnS₂ (Zribi 2019). It was 0.4 to 0.5 eV too small into BN from three dichalcogenides (Ulstrup 2019, Sushko 2020, Magorrian 2022), and 0.4 too large from MoSe₂ into PbI₂ (Xiao 2020). From WS₂ into GaS it is 0.97 eV, against 0.58 for stoichiometric GaS and 0.92 for a sulphur-poor film (Lu 2021). The least change below is a guess from those misses. No binding energy was checked.", "properties": {"barrier for electrons": {"bar": "unchecked", "least_change_taken_as_resolved": "0.6 eV"}}, "failed": {"barrier for holes": "an error in a change of 1.12 eV, against a bar of 0.35 and 1.07 for predicting no change, mostly through three doubtful measurements among nine"}}, "first": {"name": "PtSSe", "formula": "PtSeS", "structure_type": "octahedra, like CdI₂", "edges_against_the_facing_vacuum_eV": {"r2SCAN": {"valence": -5.9, "conduction": -4.115}, "HSE06": {"valence": -6.179, "conduction": -3.911}, "HSE06_with_spin_orbit_shift": {"valence": -6.042, "conduction": -3.931}}, "edges_in_this_cell's_zone": ["Γ", "0.45 Å⁻¹ from Γ"], "gap_eV": 2.111, "least_direct_gap_eV": 2.29, "vacuum_rise_from_far_to_facing_side_eV": -0.744, "before_relaxing": {"symbols": ["S", "Pt", "Se"], "cell": [[3.4463, 0.0, 0.0], [-1.72315, 2.984583, 0.0], [0.0, 0.0, 16.970596]], "positions": [[-0.0, 1.989722, 7.0], [0.0, 0.0, 8.359818], [1.72315, 0.994861, 9.970596]]}, "relaxed": {"symbols": ["S", "Pt", "Se"], "cell": [[3.606292, 0.0, 0.0], [-1.803146, 3.12314, 0.0], [0.0, 0.0, 16.576884]], "positions": [[-0.0, 2.082093, 7.0], [-0.0, 0.0, 8.224162], [1.803146, 1.041047, 9.576884]]}}, "second": {"name": "SnS2", "formula": "SnS2", "structure_type": "octahedra, like CdI₂", "edges_against_the_facing_vacuum_eV": {"r2SCAN": {"valence": -7.094, "conduction": -5.125}, "HSE06": {"valence": -7.396, "conduction": -4.936}, "HSE06_with_spin_orbit_shift": {"valence": -7.391, "conduction": -4.934}}, "edges_in_this_cell's_zone": ["0.28 Å⁻¹ from Γ", "M"], "gap_eV": 2.457, "least_direct_gap_eV": 2.74, "vacuum_rise_from_far_to_facing_side_eV": 0.0, "before_relaxing": {"symbols": ["S", "Sn", "S"], "cell": [[3.4892, 0.0, 0.0], [-1.7446, 3.021736, 0.0], [0.0, 0.0, 16.753491]], "positions": [[-0.0, 2.014491, 7.0], [0.0, 0.0, 8.376745], [1.7446, 1.007245, 9.753491]]}, "relaxed": {"symbols": ["S", "Sn", "S"], "cell": [[3.656027, 0.0, 0.0], [-1.828014, 3.166213, 0.0], [0.0, 0.0, 16.933342]], "positions": [[-0.0, 2.110808, 7.0], [-0.0, 0.0, 8.466671], [1.828014, 1.055404, 9.933342]]}}, "alignment": "type II, with electrons in SnS₂ and holes in PtSSe, 1.07 eV apart", "barriers_from_first_into_second_eV": {"electron": -1.039, "hole": 1.385}, "stack": {"principal_strains": [[0.0069, 0.0069], [-0.0068, -0.0068]], "spacing_A": 3.485, "rigid_binding_meV_per_A2": 13.33, "rise_of_second_sheet_by_the_dipole_eV": -0.036, "before_relaxing": {"symbols": ["S", "Pt", "Se", "S", "Pt", "Se", "S", "Pt", "Se", "S", "Pt", "Se", "S", "Pt", "Se", "S", "Pt", "Se", "S", "Pt", "Se", "S", "Sn", "S", "S", "Sn", "S", "S", "Sn", "S", "S", "Sn", "S", "S", "Sn", "S", "S", "Sn", "S", "S", "Sn", "S"], "cell": [[9.60737, 0.0, 0.0], [-4.803684, 8.320228, 0.0], [0.0, 0.0, 22.849226]], "positions": [[4.117445, 0.792403, 7.0], [6.176166, 1.188604, 8.224162], [4.803685, 2.773409, 9.576884], [3.431204, 4.358215, 7.0], [5.489926, 4.754416, 8.224162], [4.117444, 6.339221, 9.576884], [0.686241, 1.981007, 7.0], [2.744963, 2.377208, 8.224162], [1.372481, 3.962013, 9.576884], [2.744964, 7.924026, 7.0], [0.0, 0.0, 8.224162], [8.234888, 1.584805, 9.576884], [1e-06, 5.546818, 7.0], [2.058723, 5.94302, 8.224162], [0.686241, 7.527825, 9.576884], [6.862407, 3.169611, 7.0], [-0.68624, 3.565812, 8.224162], [-2.058722, 5.150617, 9.576884], [-3.431203, 6.735422, 7.0], [-1.372481, 7.131624, 8.224162], [2.058722, 0.396201, 9.576884], [5.799926, 0.962403, 15.849226], [7.172407, 2.547208, 14.382555], [5.113685, 2.94341, 12.915884], [3.054963, 3.339611, 15.849226], [4.427445, 4.924416, 14.382555], [2.368722, 5.320618, 12.915884], [-2.434962, 8.094027, 15.849226], [3.741204, 1.358604, 14.382555], [1.682481, 1.754806, 12.915884], [0.310001, 5.716819, 15.849226], [1.682482, 7.301624, 14.382555], [-0.37624, 7.697826, 12.915884], [-0.37624, 2.151007, 15.849226], [0.996241, 3.735812, 14.382555], [-1.062481, 4.132014, 12.915884], [3.741204, 6.905423, 15.849226], [0.31, 0.17, 14.382555], [7.858647, 0.566202, 12.915884], [6.486167, 4.528215, 15.849226], [-1.748722, 6.11302, 14.382555], [5.799926, 6.509222, 12.915884]]}, "relaxed": {"symbols": ["S", "Pt", "Se", "S", "Pt", "Se", "S", "Pt", "Se", "S", "Pt", "Se", "S", "Pt", "Se", "S", "Pt", "Se", "S", "Pt", "Se", "S", "Sn", "S", "S", "Sn", "S", "S", "Sn", "S", "S", "Sn", "S", "S", "Sn", "S", "S", "Sn", "S", "S", "Sn", "S"], "cell": [[9.60737, 0.0, 0.0], [-4.803684, 8.320228, 0.0], [0.0, 0.0, 22.988215]], "positions": [[4.117266, 0.791748, 7.001955], [6.176447, 1.188115, 8.212862], [4.800632, 2.771958, 9.544004], [3.430753, 4.357742, 7.001684], [5.490164, 4.755029, 8.214017], [4.115239, 6.338974, 9.55533], [0.684815, 1.981795, 7.000686], [2.744378, 2.377178, 8.213452], [1.370945, 3.96087, 9.555724], [2.744306, 7.922964, 7.000705], [0.000251, -0.000351, 8.21508], [8.236593, 1.589894, 9.551095], [0.000436, 5.54727, 7.0], [2.059097, 5.94287, 8.214839], [0.690852, 7.526295, 9.551386], [6.86303, 3.170152, 7.001793], [-0.686303, 3.565999, 8.214628], [-2.059933, 5.15213, 9.5543], [-3.43, 6.735164, 7.001192], [-1.372516, 7.131607, 8.215311], [2.060122, 0.393538, 9.554114], [5.799672, 0.960796, 15.987531], [7.172945, 2.5482, 14.515113], [5.117233, 2.945214, 13.044583], [3.055037, 3.339408, 15.987375], [4.427521, 4.924836, 14.51442], [2.370492, 5.321918, 13.033837], [-2.436209, 8.094573, 15.988215], [3.740673, 1.357359, 14.515713], [1.681981, 1.758718, 13.03429], [0.311407, 5.717636, 15.986641], [1.683189, 7.301333, 14.51371], [-0.381545, 7.699726, 13.038736], [-0.377017, 2.150145, 15.987644], [0.996225, 3.734978, 14.513058], [-1.060085, 4.129459, 13.035443], [3.741985, 6.90397, 15.987715], [0.309791, 0.16921, 14.514594], [7.856618, 0.561661, 13.037716], [6.486578, 4.529427, 15.987498], [-1.750108, 6.113887, 14.513843], [5.800752, 6.511171, 13.033189]]}}, "run_times": ["r²SCAN+rVV10 relaxation of a free sheet in VASP, on 9×9 k-points, 2 runs (3 atoms): 256 to 334 s each on 16 vCPUs (AMD EPYC, Intel Xeon).", "r²SCAN and HSE06 bands of a free sheet in VASP, on 18×18 k-points, 2 runs (3 atoms): 174 to 274 s each on 16 vCPUs (AMD EPYC, Intel Xeon).", "r²SCAN bands of a free sheet with spin–orbit coupling in VASP, on 36×36 k-points, 2 runs (3 atoms): 240 to 374 s each on 16 vCPUs (Intel Xeon).", "r²SCAN+rVV10 search for the stack's spacing in VASP, on 3×3 k-points (42 atoms): 1,187 s on 16 vCPUs (AMD EPYC).", "r²SCAN+rVV10 relaxation of the stack in VASP, on 3×3 k-points (42 atoms): 1,075 s on 16 vCPUs (AMD EPYC).", "r²SCAN+rVV10 energy and dipole of the stack in VASP, on 3×3 k-points (42 atoms): 762 s on 16 vCPUs (AMD EPYC).", "r²SCAN+rVV10 energy and dipole of the stack's lower sheet in VASP, on 3×3 k-points (21 atoms): 364 s on 16 vCPUs (AMD EPYC).", "r²SCAN+rVV10 energy and dipole of the stack's upper sheet in VASP, on 3×3 k-points (21 atoms): 171 s on 16 vCPUs (AMD EPYC)."]}